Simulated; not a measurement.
{"formula": "Mg8GaSn2", "space_group": "C2/m", "property": "Mössbauer parameters", "of": {"nucleus": "119Sn"}, "method": {"name": "r²SCAN", "program": "dft", "known_error": "In our tests its isomer shifts missed 27 measured ones by 0.12 mm/s on average, and its splittings were typically a quarter off, and too large for tin(II)."}, "notes": ["The parameters are for atoms at rest. Velocities are for the γ ray of 23.87 keV. The splitting has the sign of eQVzz, for the excited level's tabulated quadrupole moment Q of −132 mb (Stone, IAEA, INDC(NDS)-0833, 2021).", "The isomer shift is against CaSnO₃ or SnO₂, from the density at the nucleus by a straight line that is fitted to the measured shifts of 27 sites. How well it ranks similar crystals hasn't been tested.", "Spin–orbit coupling is left out, which can move the gradients at and beside Sn. In our tests it moved some heavy elements' by next to nothing, and Bi's in Bi₂Se₃ by over half."], "values": {"sites": {"Sn": {"isomer_shift_mm_per_s": 2.0, "quadrupole_splitting_mm_per_s": -0.25, "Vzz_1e21_V_per_m2": 2.94, "asymmetry": 0.41, "Vzz_axis": "at 12° to its shortest bond (to Mg)"}}}, "structure": {"cell": {"a": 16.115, "b": 4.735, "c": 7.007, "beta": 113.3}, "sites": [["Mg", "4i", 0.0863, 0, 0.4371], ["Mg", "4i", 0.16, 0, 0.9295], ["Mg", "4i", 0.3168, 0, 0.7425], ["Mg", "4i", 0.4757, 0, 0.2004], ["Ga", "2a", 0, 0, 0], ["Sn", "4i", 0.3196, 0, 0.3242]], "relaxed_in": "r²SCAN", "starting_structure": "a calculated one from the Alexandria database"}, "ground_state": {"method": "r²SCAN", "program": "dft", "energy_above_hull_meV_per_atom": 99, "magnetic_order": "none"}, "notes_on_the_results": {"notes": ["At Sn, a coarser mesh of k-points changes the quadrupole splitting by 0.02 mm/s.", "By Löwdin's projections, Sn's valence shell holds 1.75 s and 4.35 p electrons, of which the p orbital along the axis of Vzz holds 1.43 electrons, and the two across it 1.46 each on average. These counts move charge from anions to cations, so they compare only between sites with like neighbours, and to about 0.03 electron. In our tests an imbalance of under 0.2 electron followed the gradient poorly. In a few test crystals an s electron was worth about +3.6 mm/s of shift, and a p electron −0.4."]}, "run_times": {"this_property": ["r²SCAN single point with electric field gradients, 2 runs (11 atoms): 13 s (384 k-points) and 21 s (972 k-points) on 16 vCPUs (AMD EPYC).", "r²SCAN single point (11 atoms, 384 k-points): 13 s on 16 vCPUs (AMD EPYC).", "Together these used 13 vCPU-minutes."]}}